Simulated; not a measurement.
{"formula": "SiO2", "space_group": "Fd-3m", "property": "electric field gradients and quadrupole couplings", "method": {"name": "r²SCAN", "program": "dft", "known_error": "In our tests on 74 crystals, 83 quadrupole couplings of various elements lay typically 10% from the measured ones, and within 25% four times in five, though small ones can be far off."}, "notes": ["The gradients are for atoms at rest. Vzz is the tensor's principal value of largest size. A coupling is the size of eQVzz/h, for the isotope's tabulated quadrupole moment Q (Stone, IAEA, INDC(NDS)-0833, 2021).", "The remaining notes are on the crystal's structure and ground state.", "The gap in r²SCAN is typically 20 to 30% too narrow, by our tests."], "caution": "The crystal's structure or ground state is in some doubt; see the notes after the results.", "structure": {"origin_choice": 2, "cell": {"a": 7.401}, "sites": [["Si", "8a", 0.125, 0.125, 0.125], ["O", "16c", 0, 0, 0]], "relaxed_in": "r²SCAN", "starting_structure": "a calculated one from the Materials Project"}, "values": {"sites": {"Si": {"Vzz_1e21_V_per_m2": 0.0}, "O": {"Vzz_1e21_V_per_m2": 10.2, "asymmetry": 0.0, "Vzz_axis": "along ⟨111⟩ (towards a neighbouring Si)", "isotope": "17O", "quadrupole_coupling_size_MHz": 6.3, "highest_NQR_line_MHz": 1.89}}}, "measured": ["Measured on SiO2 (P41212): field gradient asymmetry 0.125 (for O).", "Measured on SiO2 (P41212): quadrupole coupling 5.3 MHz (for O, for ¹⁷O)."], "ground_state": {"method": "r²SCAN", "program": "dft", "energy_above_hull_meV_per_atom": 25, "magnetic_order": "none"}, "notes_on_the_results": {"notes": ["Among the atoms of O, Vzz lies along 4 different directions.", "By Löwdin's projections, O's p orbital along the axis of Vzz holds 1.60 electrons, and the two across it 1.83 each on average. These counts move charge from anions to cations, so they compare only between sites with like neighbours, and to about 0.03 electron. In our tests such counts followed large changes of a gradient, but not always those of about 10%.", "The remaining notes are on the crystal's structure and ground state.", "The crystal lies 25 meV per atom above another structure of this formula, a measured one (COD 9005017) in space group P3_221."]}, "run_times": {"this_property": ["r²SCAN single point with electric field gradients (6 atoms, 7×7×7 k-mesh): 2 s on 4 vCPUs (AMD EPYC).", "r²SCAN single point (6 atoms, 7×7×7 k-mesh): 3 s on 4 vCPUs (Intel Xeon).", "Together these used 20 vCPU-seconds."]}}